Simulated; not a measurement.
{"formula": "C4H10N2O2", "space_group": "Pnma", "property": "band gap", "method": {"name": "HSE06, without phonons or spin–orbit coupling, but for the values that name the coupling", "program": "dft", "known_error": "In our tests on crystals of molecules or rare-gas atoms, HSE06's gap was 2 to 4.6 eV narrower than our G₀W₀'s and 3.8 narrower than one measured band gap, though 0.3 above one edge of absorption."}, "caution": "The crystal's structure or ground state is in some doubt; see the notes after the results.", "values": {"band_gap_eV": 6.12, "gap_type": "direct", "valence_top_at": "Γ", "conduction_bottom_at": "Γ", "least_direct_gap_eV": 6.12, "band_gap_with_spin_orbit_eV": 6.12}, "structure": {"cell": {"a": 9.115, "b": 9.252, "c": 7.848}, "sites": [["C", "4c", 0.0529, 0.25, 0.1078], ["C", "4c", 0.1367, 0.25, 0.274], ["C", "4c", 0.3165, 0.25, 0.745], ["C", "4c", 0.3924, 0.25, 0.9131], ["H", "4c", 0.4357, 0.25, 0.362], ["H", "4c", 0.5106, 0.25, 0.8906], ["H", "8d", 0.0753, 0.1531, 0.033], ["H", "8d", 0.1335, 0.6532, 0.4861], ["H", "8d", 0.1895, 0.5302, 0.2315], ["H", "8d", 0.2582, 0.6257, 0.0498], ["O", "8d", 0.1677, 0.1299, 0.3413], ["N", "8d", 0.2143, 0.6261, 0.1711]], "relaxed_in": "r²SCAN+rVV10", "starting_structure": "a measured one from the Crystallography Open Database"}, "ground_state": {"method": "r²SCAN+rVV10", "program": "dft", "energy_above_hull_meV_per_atom": 68, "band_gap_eV": 4.81, "magnetic_order": "none"}, "notes_on_the_results": {"notes": ["Spin–orbit coupling doesn't change the gap in r²SCAN on this structure, and so is taken not to change HSE06's.", "The remaining notes are on the crystal's structure and ground state.", "Its volume ends 8% smaller and its cell's a ends 9% shorter than in the measured structure from which it began. The calculation leaves out thermal and zero-point expansion.", "Another structure of this formula, a measured one (COD 9007523) in space group R3c, made of separate C₂H₅ON molecules, lies 7 meV per atom below the crystal."]}, "run_times": {"this_property": ["HSE06 single point with band energies (72 atoms, 8 k-points, bands at 4 k-points): 29 s on 16 vCPUs (Intel Xeon).", "r²SCAN single point, 2 runs (72 atoms): 14 s (3×3×3 k-mesh) and 23 s (54 k-points) on 16 vCPUs (Intel Xeon).", "r²SCAN single point with band energies, 2 runs (72 atoms, 3×3×3 k-mesh): 14 s (bands at 4 k-points) and 20 s (bands at 42 k-points) on 16 vCPUs (Intel Xeon).", "r²SCAN+SOC single point with band energies (72 atoms, 3×3×3 k-mesh, with a search for the band edges over many further k-points): 39 s on 16 vCPUs (Intel Xeon).", "Together these used 37 vCPU-minutes.", "Of these, the runs added for a study of the band edges with spin–orbit coupling (methods run: r²SCAN, r²SCAN+SOC) used 29 vCPU-minutes.", "A calculation may also rest on runs that weren't added for it."]}}